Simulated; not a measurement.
{"series": "On ScF₃(100) at its fivefold site, a reagent hands one CH₃ to one Sc atom, and leaves with one of the surface's halogen atoms", "what_changes": "the reagent", "about": "These values are gathered from the members' own records, and the series may have further members that aren't given here. A pair of members is compared in the methods that have both. The methods disagree on it if two put it in opposite orders, each by more than any stated margin, and it's otherwise too close to tell if one is within that margin. Signs are counted likewise. A percentage is null where the mean size is within the margin. Agreement between methods doesn't show that they're right.", "quantities": [{"quantity": "the barrier from the lowest earlier minimum on the surface to the saddle, in eV", "methods_and_checks": ["A model of a step in thermal atomic layer etching. Materials and reagents are varied systematically, so this pair needn't be a known or workable etch. A star marks what is bound to the surface. Each gas is the one written molecule, though some would condense or form dimers, as those of Al and Ga do strongly. Plane-wave PAW DFT on slabs in the DFT code, with no zero-point terms. A learned potential proposed the structures, r²SCAN+rVV10 converged them, and any other method is a single point on those. This sort missed our check against the temperatures at which chlorosilanes begin to exchange Cl for F on fluoride powders, which tests only an order. Over 14 cases, the path's highest point over the free reagent in r²SCAN+rVV10 put 16 of 22 like pairs (73%) in the measured order, where the mark was 75% and chance gives 50%. No other reagent or sort of surface was tested. Si(CH₃)₄, which doesn't react, lay above SiCl₄ on 5 of the 5 fluorides that have both values, where the mark was 5 of 6. No single step's measured barrier was found. RPBE has no dispersion term, so can put a state that dispersion binds, as it does a large adsorbed molecule, far too high. The methods' agreement is therefore also counted without it. A search with twice the effort and another seed led DFT to a highest saddle or a product over 0.1 eV lower in 8 of 28 repeated cases (by up to 1.19 eV), and to another sort of outcome in 3. On bare oxides alone, it found a lower one in 4 of 7. "], "members": [{"member": "Al(CH₃)₃", "note": "F* + Al(CH₃)₃ → CH₃* + AlF(CH₃)₂. Al goes to a terminal F that isn't bonded to that Sc atom. The path rises with no saddle."}, {"member": "AlCl(CH₃)₂", "note": "F* + AlCl(CH₃)₂ → CH₃* + AlFCl(CH₃). Al goes to a terminal F that isn't bonded to that Sc atom. The Al–F bond is already made at the path's start, and its forming may have a barrier. In r²SCAN+rVV10 this path's own products lie 2.9 eV above the saddle. No path was converged up to one of its minima, so a higher saddle may lie there. Its own record lists a doubt. It counts from the gas bound at another site.", "r²SCAN+rVV10": 0.73, "HSE06-D3(BJ)": 0.81, "rev-vdW-DF2": 0.81, "RPBE": 0.98, "ωB97M-V": 0.71}, {"member": "Ga(CH₃)₃", "note": "F* + Ga(CH₃)₃ → CH₃* + GaF(CH₃)₂. Ga goes to a terminal F that isn't bonded to that Sc atom. In r²SCAN+rVV10 this path's own products lie 1.7 eV above the saddle. In r²SCAN+rVV10 another proposed path, which wasn't followed, has a saddle 0.7 eV lower. Its own record lists a doubt.", "r²SCAN+rVV10": 1.15, "HSE06-D3(BJ)": 1.23, "rev-vdW-DF2": 1.16, "RPBE": 1.29, "ωB97M-V": 1.11}, {"member": "In(CH₃)₃", "note": "F* + In(CH₃)₃ → CH₃* + InF(CH₃)₂. In goes to a terminal F that isn't bonded to that Sc atom. The path rises with no saddle."}, {"member": "Si(CH₃)₄", "note": "F* + Si(CH₃)₄ → CH₃* + SiF(CH₃)₃. Si goes to a terminal F that isn't bonded to that Sc atom. In r²SCAN+rVV10 this path's own products lie 0.6 eV above the saddle. Its own record lists a doubt.", "r²SCAN+rVV10": 1.82, "HSE06-D3(BJ)": 1.97, "rev-vdW-DF2": 1.89, "RPBE": 2.38, "ωB97M-V": 1.81}, {"member": "Zn(CH₃)₂", "note": "F* + Zn(CH₃)₂ → CH₃* + ZnF(CH₃). Zn goes to a terminal F that isn't bonded to that Sc atom. The path rises with no saddle."}], "agreement": {"margin": 0.03, "all methods but RPBE": {"on_each_member's_sign": {"agree": 3, "disagree": 0}, "on_each_pair's_order": {"agree": 3, "disagree": 0}}, "all methods": {"on_each_member's_sign": {"agree": 3, "disagree": 0}, "on_each_pair's_order": {"agree": 3, "disagree": 0}}, "HSE06-D3(BJ) against r²SCAN+rVV10": {"on_each_member's_sign": {"agree": 3, "disagree": 0}, "on_each_pair's_order": {"agree": 3, "disagree": 0}, "mean_difference": 0.103, "mean_absolute_difference_as_percent_of_the_mean_size": 8.4, "mean_absolute_difference_in_changes_between_members_as_percent_of_their_mean_size": 6.4}, "rev-vdW-DF2 against r²SCAN+rVV10": {"on_each_member's_sign": {"agree": 3, "disagree": 0}, "on_each_pair's_order": {"agree": 3, "disagree": 0}, "mean_difference": 0.0533, "mean_absolute_difference_as_percent_of_the_mean_size": 4.3, "mean_absolute_difference_in_changes_between_members_as_percent_of_their_mean_size": 6.4}, "ωB97M-V against r²SCAN+rVV10": {"on_each_member's_sign": {"agree": 3, "disagree": 0}, "on_each_pair's_order": {"agree": 3, "disagree": 0}, "mean_difference": -0.0233, "mean_absolute_difference_as_percent_of_the_mean_size": 1.9, "mean_absolute_difference_in_changes_between_members_as_percent_of_their_mean_size": 2.8}, "RPBE against r²SCAN+rVV10": {"on_each_member's_sign": {"agree": 3, "disagree": 0}, "on_each_pair's_order": {"agree": 3, "disagree": 0}, "mean_difference": 0.317, "mean_absolute_difference_as_percent_of_the_mean_size": 25.7, "mean_absolute_difference_in_changes_between_members_as_percent_of_their_mean_size": 38.5}}}, {"quantity": "the largest rise on the whole way from the reactants to the products, any desorption included, in eV", "methods_and_checks": ["A model of a step in thermal atomic layer etching. Materials and reagents are varied systematically, so this pair needn't be a known or workable etch. A star marks what is bound to the surface. Each gas is the one written molecule, though some would condense or form dimers, as those of Al and Ga do strongly. Plane-wave PAW DFT on slabs in the DFT code, with no zero-point terms. A learned potential proposed the structures, r²SCAN+rVV10 converged them, and any other method is a single point on those. This sort missed our check against the temperatures at which chlorosilanes begin to exchange Cl for F on fluoride powders, which tests only an order. Over 14 cases, the path's highest point over the free reagent in r²SCAN+rVV10 put 16 of 22 like pairs (73%) in the measured order, where the mark was 75% and chance gives 50%. No other reagent or sort of surface was tested. Si(CH₃)₄, which doesn't react, lay above SiCl₄ on 5 of the 5 fluorides that have both values, where the mark was 5 of 6. No single step's measured barrier was found. RPBE has no dispersion term, so can put a state that dispersion binds, as it does a large adsorbed molecule, far too high. The methods' agreement is therefore also counted without it. A search with twice the effort and another seed led DFT to a highest saddle or a product over 0.1 eV lower in 8 of 28 repeated cases (by up to 1.19 eV), and to another sort of outcome in 3. On bare oxides alone, it found a lower one in 4 of 7. "], "members": [{"member": "Al(CH₃)₃", "note": "F* + Al(CH₃)₃ → CH₃* + AlF(CH₃)₂. Al goes to a terminal F that isn't bonded to that Sc atom. No saddle was found on its path. Its own record lists a doubt.", "r²SCAN+rVV10": 2.63, "HSE06-D3(BJ)": 2.59, "rev-vdW-DF2": 2.2, "RPBE": 1.3, "ωB97M-V": 2.54}, {"member": "AlCl(CH₃)₂", "note": "F* + AlCl(CH₃)₂ → CH₃* + AlFCl(CH₃). Al goes to a terminal F that isn't bonded to that Sc atom. The Al–F bond is already made at the path's start, and its forming may have a barrier. In r²SCAN+rVV10 this path's own products lie 2.9 eV above the saddle. No path was converged up to one of its minima, so a higher saddle may lie there. Its path ends far above the lowest product."}, {"member": "Ga(CH₃)₃", "note": "F* + Ga(CH₃)₃ → CH₃* + GaF(CH₃)₂. Ga goes to a terminal F that isn't bonded to that Sc atom. In r²SCAN+rVV10 this path's own products lie 1.7 eV above the saddle. In r²SCAN+rVV10 another proposed path, which wasn't followed, has a saddle 0.7 eV lower. Its own record lists a doubt.", "r²SCAN+rVV10": 2.85, "HSE06-D3(BJ)": 2.8, "rev-vdW-DF2": 2.44, "RPBE": 1.59, "ωB97M-V": 2.79}, {"member": "In(CH₃)₃", "note": "F* + In(CH₃)₃ → CH₃* + InF(CH₃)₂. In goes to a terminal F that isn't bonded to that Sc atom. Its path ends far above the lowest product."}, {"member": "Si(CH₃)₄", "note": "F* + Si(CH₃)₄ → CH₃* + SiF(CH₃)₃. Si goes to a terminal F that isn't bonded to that Sc atom. In r²SCAN+rVV10 this path's own products lie 0.6 eV above the saddle. Its path ends far above the lowest product."}, {"member": "Zn(CH₃)₂", "note": "F* + Zn(CH₃)₂ → CH₃* + ZnF(CH₃). Zn goes to a terminal F that isn't bonded to that Sc atom. Its path ends far above the lowest product."}], "agreement": {"margin": 0.03, "all methods but RPBE": {"on_each_member's_sign": {"agree": 2, "disagree": 0}, "on_each_pair's_order": {"agree": 1, "disagree": 0}}, "all methods": {"on_each_member's_sign": {"agree": 2, "disagree": 0}, "on_each_pair's_order": {"agree": 1, "disagree": 0}}, "HSE06-D3(BJ) against r²SCAN+rVV10": {"on_each_member's_sign": {"agree": 2, "disagree": 0}, "on_each_pair's_order": {"agree": 1, "disagree": 0}, "mean_difference": -0.045, "mean_absolute_difference_as_percent_of_the_mean_size": 1.6, "mean_absolute_difference_in_changes_between_members_as_percent_of_their_mean_size": 4.5}, "rev-vdW-DF2 against r²SCAN+rVV10": {"on_each_member's_sign": {"agree": 2, "disagree": 0}, "on_each_pair's_order": {"agree": 1, "disagree": 0}, "mean_difference": -0.42, "mean_absolute_difference_as_percent_of_the_mean_size": 15.3, "mean_absolute_difference_in_changes_between_members_as_percent_of_their_mean_size": 9.1}, "ωB97M-V against r²SCAN+rVV10": {"on_each_member's_sign": {"agree": 2, "disagree": 0}, "on_each_pair's_order": {"agree": 1, "disagree": 0}, "mean_difference": -0.075, "mean_absolute_difference_as_percent_of_the_mean_size": 2.7, "mean_absolute_difference_in_changes_between_members_as_percent_of_their_mean_size": 13.6}, "RPBE against r²SCAN+rVV10": {"on_each_member's_sign": {"agree": 2, "disagree": 0}, "on_each_pair's_order": {"agree": 1, "disagree": 0}, "mean_difference": -1.29, "mean_absolute_difference_as_percent_of_the_mean_size": 47.3, "mean_absolute_difference_in_changes_between_members_as_percent_of_their_mean_size": 31.8}}}, {"quantity": "the saddle's energy from the gas, in eV", "methods_and_checks": ["A model of a step in thermal atomic layer etching. Materials and reagents are varied systematically, so this pair needn't be a known or workable etch. A star marks what is bound to the surface. Each gas is the one written molecule, though some would condense or form dimers, as those of Al and Ga do strongly. Plane-wave PAW DFT on slabs in the DFT code, with no zero-point terms. A learned potential proposed the structures, r²SCAN+rVV10 converged them, and any other method is a single point on those. This sort missed our check against the temperatures at which chlorosilanes begin to exchange Cl for F on fluoride powders, which tests only an order. Over 14 cases, the path's highest point over the free reagent in r²SCAN+rVV10 put 16 of 22 like pairs (73%) in the measured order, where the mark was 75% and chance gives 50%. No other reagent or sort of surface was tested. Si(CH₃)₄, which doesn't react, lay above SiCl₄ on 5 of the 5 fluorides that have both values, where the mark was 5 of 6. No single step's measured barrier was found. RPBE has no dispersion term, so can put a state that dispersion binds, as it does a large adsorbed molecule, far too high. The methods' agreement is therefore also counted without it. A search with twice the effort and another seed led DFT to a highest saddle or a product over 0.1 eV lower in 8 of 28 repeated cases (by up to 1.19 eV), and to another sort of outcome in 3. On bare oxides alone, it found a lower one in 4 of 7. "], "members": [{"member": "Al(CH₃)₃", "note": "F* + Al(CH₃)₃ → CH₃* + AlF(CH₃)₂. Al goes to a terminal F that isn't bonded to that Sc atom. The path rises with no saddle."}, {"member": "AlCl(CH₃)₂", "note": "F* + AlCl(CH₃)₂ → CH₃* + AlFCl(CH₃). Al goes to a terminal F that isn't bonded to that Sc atom. The Al–F bond is already made at the path's start, and its forming may have a barrier. In r²SCAN+rVV10 this path's own products lie 2.9 eV above the saddle. No path was converged up to one of its minima, so a higher saddle may lie there. Its own record lists a doubt.", "r²SCAN+rVV10": -1.63, "HSE06-D3(BJ)": -1.43, "rev-vdW-DF2": -1.12, "RPBE": 0.09, "ωB97M-V": -1.62}, {"member": "Ga(CH₃)₃", "note": "F* + Ga(CH₃)₃ → CH₃* + GaF(CH₃)₂. Ga goes to a terminal F that isn't bonded to that Sc atom. In r²SCAN+rVV10 this path's own products lie 1.7 eV above the saddle. In r²SCAN+rVV10 another proposed path, which wasn't followed, has a saddle 0.7 eV lower. Its own record lists a doubt.", "r²SCAN+rVV10": -0.29, "HSE06-D3(BJ)": -0.05, "rev-vdW-DF2": 0.14, "RPBE": 1.34, "ωB97M-V": -0.26}, {"member": "In(CH₃)₃", "note": "F* + In(CH₃)₃ → CH₃* + InF(CH₃)₂. In goes to a terminal F that isn't bonded to that Sc atom. The path rises with no saddle."}, {"member": "Si(CH₃)₄", "note": "F* + Si(CH₃)₄ → CH₃* + SiF(CH₃)₃. Si goes to a terminal F that isn't bonded to that Sc atom. In r²SCAN+rVV10 this path's own products lie 0.6 eV above the saddle. Its own record lists a doubt.", "r²SCAN+rVV10": 0.97, "HSE06-D3(BJ)": 1.09, "rev-vdW-DF2": 1.2, "RPBE": 2.3, "ωB97M-V": 0.98}, {"member": "Zn(CH₃)₂", "note": "F* + Zn(CH₃)₂ → CH₃* + ZnF(CH₃). Zn goes to a terminal F that isn't bonded to that Sc atom. The path rises with no saddle."}], "agreement": {"margin": 0.03, "all methods but RPBE": {"on_each_member's_sign": {"agree": 2, "disagree": 1}, "on_each_pair's_order": {"agree": 3, "disagree": 0}}, "all methods": {"on_each_member's_sign": {"agree": 1, "disagree": 2}, "on_each_pair's_order": {"agree": 3, "disagree": 0}}, "HSE06-D3(BJ) against r²SCAN+rVV10": {"on_each_member's_sign": {"agree": 3, "disagree": 0}, "on_each_pair's_order": {"agree": 3, "disagree": 0}, "mean_difference": 0.187, "mean_absolute_difference_as_percent_of_the_mean_size": 19.4, "mean_absolute_difference_in_changes_between_members_as_percent_of_their_mean_size": 4.6}, "rev-vdW-DF2 against r²SCAN+rVV10": {"on_each_member's_sign": {"agree": 2, "disagree": 1}, "on_each_pair's_order": {"agree": 3, "disagree": 0}, "mean_difference": 0.39, "mean_absolute_difference_as_percent_of_the_mean_size": 40.5, "mean_absolute_difference_in_changes_between_members_as_percent_of_their_mean_size": 10.8}, "ωB97M-V against r²SCAN+rVV10": {"on_each_member's_sign": {"agree": 3, "disagree": 0}, "on_each_pair's_order": {"agree": 3, "disagree": 0}, "mean_difference": 0.0167, "mean_absolute_difference_as_percent_of_the_mean_size": 1.7, "mean_absolute_difference_in_changes_between_members_as_percent_of_their_mean_size": 0.8}, "RPBE against r²SCAN+rVV10": {"on_each_member's_sign": {"agree": 1, "disagree": 2}, "on_each_pair's_order": {"agree": 3, "disagree": 0}, "mean_difference": 1.56, "mean_absolute_difference_as_percent_of_the_mean_size": 161.9, "mean_absolute_difference_in_changes_between_members_as_percent_of_their_mean_size": 15.0}}}, {"quantity": "the adsorption energy, in eV", "methods_and_checks": ["A model of a step in thermal atomic layer etching. Materials and reagents are varied systematically, so this pair needn't be a known or workable etch. A star marks what is bound to the surface. Each gas is the one written molecule, though some would condense or form dimers, as those of Al and Ga do strongly. Plane-wave PAW DFT on slabs in the DFT code, with no zero-point terms. A learned potential proposed the structures, r²SCAN+rVV10 converged them, and any other method is a single point on those. This sort missed our check against the temperatures at which chlorosilanes begin to exchange Cl for F on fluoride powders, which tests only an order. Over 14 cases, the path's highest point over the free reagent in r²SCAN+rVV10 put 16 of 22 like pairs (73%) in the measured order, where the mark was 75% and chance gives 50%. No other reagent or sort of surface was tested. Si(CH₃)₄, which doesn't react, lay above SiCl₄ on 5 of the 5 fluorides that have both values, where the mark was 5 of 6. No single step's measured barrier was found. RPBE has no dispersion term, so can put a state that dispersion binds, as it does a large adsorbed molecule, far too high. The methods' agreement is therefore also counted without it. A search with twice the effort and another seed led DFT to a highest saddle or a product over 0.1 eV lower in 8 of 28 repeated cases (by up to 1.19 eV), and to another sort of outcome in 3. On bare oxides alone, it found a lower one in 4 of 7. "], "members": [{"member": "Al(CH₃)₃", "note": "F* + Al(CH₃)₃ → CH₃* + AlF(CH₃)₂. The gas is bound as an adduct, by its Al to the surface's F. Its own record lists a doubt.", "r²SCAN+rVV10": -1.96, "HSE06-D3(BJ)": -1.8, "rev-vdW-DF2": -1.51, "RPBE": -0.4, "ωB97M-V": -1.9}, {"member": "AlCl(CH₃)₂", "note": "F* + AlCl(CH₃)₂ → CH₃* + AlFCl(CH₃). The gas is bound as an adduct, by its Al to the surface's F. Its own record lists a doubt.", "r²SCAN+rVV10": -2.36, "HSE06-D3(BJ)": -2.24, "rev-vdW-DF2": -1.93, "RPBE": -0.89, "ωB97M-V": -2.33}, {"member": "Ga(CH₃)₃", "note": "F* + Ga(CH₃)₃ → CH₃* + GaF(CH₃)₂. The gas is bound as an adduct, by its Ga to the surface's F. Its own record lists a doubt.", "r²SCAN+rVV10": -1.44, "HSE06-D3(BJ)": -1.28, "rev-vdW-DF2": -1.02, "RPBE": 0.06, "ωB97M-V": -1.37}, {"member": "In(CH₃)₃", "note": "F* + In(CH₃)₃ → CH₃* + InF(CH₃)₂. The gas is bound as an adduct, by its In to the surface's F. Its own record lists a doubt.", "r²SCAN+rVV10": -1.66, "HSE06-D3(BJ)": -1.48, "rev-vdW-DF2": -1.21, "RPBE": -0.1, "ωB97M-V": -1.58}, {"member": "Si(CH₃)₄", "note": "F* + Si(CH₃)₄ → CH₃* + SiF(CH₃)₃. Its own record lists a doubt.", "r²SCAN+rVV10": -0.85, "HSE06-D3(BJ)": -0.87, "rev-vdW-DF2": -0.69, "RPBE": -0.08, "ωB97M-V": -0.84}, {"member": "Zn(CH₃)₂", "note": "F* + Zn(CH₃)₂ → CH₃* + ZnF(CH₃). Its own record lists a doubt.", "r²SCAN+rVV10": -1.31, "HSE06-D3(BJ)": -1.09, "rev-vdW-DF2": -0.81, "RPBE": 0.32, "ωB97M-V": -1.27}], "agreement": {"margin": 0.03, "all methods but RPBE": {"on_each_member's_sign": {"agree": 6, "disagree": 0}, "on_each_pair's_order": {"agree": 15, "disagree": 0}}, "all methods": {"on_each_member's_sign": {"agree": 4, "disagree": 2}, "on_each_pair's_order": {"agree": 12, "disagree": 2, "too_close_to_tell": 1}}, "HSE06-D3(BJ) against r²SCAN+rVV10": {"on_each_member's_sign": {"agree": 6, "disagree": 0}, "on_each_pair's_order": {"agree": 15, "disagree": 0}, "mean_difference": 0.137, "mean_absolute_difference_as_percent_of_the_mean_size": 9.0, "mean_absolute_difference_in_changes_between_members_as_percent_of_their_mean_size": 14.2}, "rev-vdW-DF2 against r²SCAN+rVV10": {"on_each_member's_sign": {"agree": 6, "disagree": 0}, "on_each_pair's_order": {"agree": 15, "disagree": 0}, "mean_difference": 0.402, "mean_absolute_difference_as_percent_of_the_mean_size": 25.2, "mean_absolute_difference_in_changes_between_members_as_percent_of_their_mean_size": 18.6}, "ωB97M-V against r²SCAN+rVV10": {"on_each_member's_sign": {"agree": 6, "disagree": 0}, "on_each_pair's_order": {"agree": 15, "disagree": 0}, "mean_difference": 0.0483, "mean_absolute_difference_as_percent_of_the_mean_size": 3.0, "mean_absolute_difference_in_changes_between_members_as_percent_of_their_mean_size": 5.0}, "RPBE against r²SCAN+rVV10": {"on_each_member's_sign": {"agree": 4, "disagree": 2}, "on_each_pair's_order": {"agree": 12, "disagree": 2, "too_close_to_tell": 1}, "mean_difference": 1.42, "mean_absolute_difference_as_percent_of_the_mean_size": 88.6, "mean_absolute_difference_in_changes_between_members_as_percent_of_their_mean_size": 47.6}}}, {"quantity": "the reaction energy, in eV", "methods_and_checks": ["A model of a step in thermal atomic layer etching. Materials and reagents are varied systematically, so this pair needn't be a known or workable etch. A star marks what is bound to the surface. Each gas is the one written molecule, though some would condense or form dimers, as those of Al and Ga do strongly. Plane-wave PAW DFT on slabs in the DFT code, with no zero-point terms. A learned potential proposed the structures, r²SCAN+rVV10 converged them, and any other method is a single point on those. This sort missed our check against the temperatures at which chlorosilanes begin to exchange Cl for F on fluoride powders, which tests only an order. Over 14 cases, the path's highest point over the free reagent in r²SCAN+rVV10 put 16 of 22 like pairs (73%) in the measured order, where the mark was 75% and chance gives 50%. No other reagent or sort of surface was tested. Si(CH₃)₄, which doesn't react, lay above SiCl₄ on 5 of the 5 fluorides that have both values, where the mark was 5 of 6. No single step's measured barrier was found. RPBE has no dispersion term, so can put a state that dispersion binds, as it does a large adsorbed molecule, far too high. The methods' agreement is therefore also counted without it. A search with twice the effort and another seed led DFT to a highest saddle or a product over 0.1 eV lower in 8 of 28 repeated cases (by up to 1.19 eV), and to another sort of outcome in 3. On bare oxides alone, it found a lower one in 4 of 7. "], "members": [{"member": "Al(CH₃)₃", "note": "F* + Al(CH₃)₃ → CH₃* + AlF(CH₃)₂. Its own record lists a doubt.", "r²SCAN+rVV10": 0.67, "HSE06-D3(BJ)": 0.79, "rev-vdW-DF2": 0.69, "RPBE": 0.9, "ωB97M-V": 0.65}, {"member": "AlCl(CH₃)₂", "note": "F* + AlCl(CH₃)₂ → CH₃* + AlFCl(CH₃). The surface after is in the lowest form that was found with the ligand on that atom, and not the path's own. r²SCAN+rVV10 chose that product, and in RPBE the path's own is lower. Its own record lists a doubt.", "r²SCAN+rVV10": 0.79, "rev-vdW-DF2": 0.99, "RPBE": 1.6, "HSE06-D3(BJ)": 1.09, "ωB97M-V": 0.79}, {"member": "Ga(CH₃)₃", "note": "F* + Ga(CH₃)₃ → CH₃* + GaF(CH₃)₂. Its own record lists a doubt.", "r²SCAN+rVV10": 1.41, "HSE06-D3(BJ)": 1.53, "rev-vdW-DF2": 1.42, "RPBE": 1.59, "ωB97M-V": 1.41}, {"member": "In(CH₃)₃", "note": "F* + In(CH₃)₃ → CH₃* + InF(CH₃)₂. The surface after is in the lowest form that was found with the ligand on that atom, and not the path's own. r²SCAN+rVV10 chose that product, and in RPBE the path's own is lower. Its own record lists a doubt.", "r²SCAN+rVV10": 1.43, "rev-vdW-DF2": 1.6, "RPBE": 2.17, "HSE06-D3(BJ)": 1.75, "ωB97M-V": 1.49}, {"member": "Si(CH₃)₄", "note": "F* + Si(CH₃)₄ → CH₃* + SiF(CH₃)₃. The surface after is in the lowest form that was found with the ligand on that atom, and not the path's own. r²SCAN+rVV10 chose that product, and in RPBE the path's own is lower. Its own record lists a doubt.", "r²SCAN+rVV10": 1.1, "rev-vdW-DF2": 1.34, "RPBE": 1.92, "HSE06-D3(BJ)": 1.41, "ωB97M-V": 1.1}, {"member": "Zn(CH₃)₂", "note": "F* + Zn(CH₃)₂ → CH₃* + ZnF(CH₃). The surface after is in the lowest form that was found with the ligand on that atom, and not the path's own. r²SCAN+rVV10 chose that product, and in RPBE the path's own is lower. Its own record lists a doubt.", "r²SCAN+rVV10": 1.62, "rev-vdW-DF2": 1.8, "RPBE": 2.37, "HSE06-D3(BJ)": 1.89, "ωB97M-V": 1.63}], "agreement": {"margin": 0.03, "all methods but RPBE": {"on_each_member's_sign": {"agree": 6, "disagree": 0}, "on_each_pair's_order": {"agree": 14, "disagree": 0, "too_close_to_tell": 1}}, "all methods": {"on_each_member's_sign": {"agree": 6, "disagree": 0}, "on_each_pair's_order": {"agree": 12, "disagree": 1, "too_close_to_tell": 2}}, "HSE06-D3(BJ) against r²SCAN+rVV10": {"on_each_member's_sign": {"agree": 6, "disagree": 0}, "on_each_pair's_order": {"agree": 14, "disagree": 0, "too_close_to_tell": 1}, "mean_difference": 0.24, "mean_absolute_difference_as_percent_of_the_mean_size": 20.5, "mean_absolute_difference_in_changes_between_members_as_percent_of_their_mean_size": 22.9}, "rev-vdW-DF2 against r²SCAN+rVV10": {"on_each_member's_sign": {"agree": 6, "disagree": 0}, "on_each_pair's_order": {"agree": 14, "disagree": 0, "too_close_to_tell": 1}, "mean_difference": 0.137, "mean_absolute_difference_as_percent_of_the_mean_size": 11.7, "mean_absolute_difference_in_changes_between_members_as_percent_of_their_mean_size": 24.4}, "ωB97M-V against r²SCAN+rVV10": {"on_each_member's_sign": {"agree": 6, "disagree": 0}, "on_each_pair's_order": {"agree": 14, "disagree": 0, "too_close_to_tell": 1}, "mean_difference": 0.00833, "mean_absolute_difference_as_percent_of_the_mean_size": 1.3, "mean_absolute_difference_in_changes_between_members_as_percent_of_their_mean_size": 6.2}, "RPBE against r²SCAN+rVV10": {"on_each_member's_sign": {"agree": 6, "disagree": 0}, "on_each_pair's_order": {"agree": 12, "disagree": 1, "too_close_to_tell": 2}, "mean_difference": 0.588, "mean_absolute_difference_as_percent_of_the_mean_size": 50.3, "mean_absolute_difference_in_changes_between_members_as_percent_of_their_mean_size": 70.9}}}]}